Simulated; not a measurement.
{"material": "Co(0001) on SrHfO₃(001) (orthorhombic perovskite structure)", "family": "metal films on oxides and halides", "design": {"metal": "Co(0001)", "substrate": "SrHfO3(001)"}, "interface": "Co(0001) on SrHfO₃(001) (orthorhombic perovskite structure)", "metal_structure": "hcp", "model": "A clean film on a clean face, at 0 K. It is strained to a common cell with at least six of its atoms to a layer, and never to a smaller one or a multiple of that, even where the two lattices match, so it usually meets the face at many different sites. The work of adhesion is the work to part them, or twice the metal's surface energy if that is less. The contact angle follows from it by the Young–Dupré equation.", "method": "r²SCAN+rVV10 with PAW at 450 eV, in the DFT code. The learned potential PET-MAD searched for the face's reconstruction and the film's placing, and DFT relaxed the lowest that it found, with the ceramic's lower half held and the film's outer layers rigid. There is no dipole correction. Each material's crystal and surface energy, and an insulator's band edges, were calculated once beforehand, and aren't among this design's timed runs.", "check_against_measurements": {"summary": "The work of adhesion was compared with published wetting, mostly read at second hand (Harding 1970, Ogino 1973, Li 1992, Gladkikh 2015, and others). Nearly all is of liquid drops, whose works were divided by 0.78, the median ratio of the liquids' measured tensions to the calculated surface energies. On 46 pairs, changes were 0.73 J/m² off, against 0.84 for predicting none, but changes of substrate alone were no better than predicting none, and Fe, Co and Ni on silica came out about 1 J/m² too low. So the least change is supported only for a change of metal. A single contact angle, fitted to all pairs, does better, at 0.60. Pairs that reacted in the laboratory were left out, though some are allowed here, such as Ti on MgO. The angle was not scored, and the height and the barrier are unchecked. Three pairs that were found later, on Y₂O₃ and BaTiO₃, were missed by 0.4 to 0.6 J/m², and leave those figures nearly as they are. Only 16 of the listed crystals were compared, so the rest are unchecked, as are films of Sb, Bi and compounds.", "properties": {"work of adhesion": {"bar": "missed, with an error in a change of 0.73 J/m² where at most 0.45 was allowed, and 73% of signs right where 80% were needed", "least_change_taken_as_resolved": "0.8 J/m²"}}, "failed": {"a work of adhesion's change between two substrates": "an error in a change of 0.68 J/m², against a bar of 0.45 and 0.60 for predicting no change"}}, "known_limit": "The work to part is the strained film's, while the metal's surface energy is the unstrained one. The contact angle, the cap on the work of adhesion and any interface energy therefore mix the two, and may be biased where the strain changes the film's area by over 5%, as it does in this cell. The size of that bias wasn't calculated.", "warnings": ["The pair was screened for reactions by a potential with no spin, which can miss this metal's."], "work_of_adhesion_J_per_m2": 1.53, "work_to_part_J_per_m2": 1.53, "work_to_part_before_sides_relax_J_per_m2": 2.15, "work_to_part_by_PET_MAD_J_per_m2": 1.54, "given_back_as_sides_relax_J_per_m2": {"film": 0.23, "ceramic": 0.39}, "contact_angle_degrees": 114, "metal_surface_energy_J_per_m2": 2.55, "ceramic_surface_energy_mean_of_both_faces_J_per_m2": 1.63, "first_layer_above_highest_ceramic_atom_angstrom": 1.83, "first_layer_to_nearest_ceramic_atom": {"Co–O": {"least_angstrom": 1.85, "mean_angstrom": 2.79, "film_atoms": 20, "film_atoms_near_the_least": 7, "near_means_within_angstrom": 0.35}, "Co–Sr": {"least_angstrom": 3.14, "mean_angstrom": 3.62, "film_atoms": 20, "film_atoms_near_the_least": 11, "near_means_within_angstrom": 0.35}, "Co–Hf": {"least_angstrom": 2.93, "mean_angstrom": 3.63, "film_atoms": 20, "film_atoms_near_the_least": 7, "near_means_within_angstrom": 0.35}}, "in_the_top_angstrom_of_a_cell_of_the_bare_face": "4 O, 2 Sr and 2 Hf", "area_angstrom2": 94.1, "film_principal_strains": [-0.0466, -0.0617], "angle_as_laid_between_film_shortest_in_plane_bond_and_face_shortest_repeat_degrees": 0.0, "k_mesh": [3, 2, 1], "electron_barrier_with_HSE06_edges_eV": 2.12, "ceramic_HSE06_gap_on_its_mesh_eV": 5.88, "barrier_range_over_the_middle_atoms_eV": 0.4, "barrier_definition": "The bulk's HSE06 conduction edge, lined up on the electrostatic potential at the slab's middle atoms, less the slab's r²SCAN+rVV10 Fermi level. The range is the span of those atoms' line-ups. That span is between single sites of a thin, relaxed slab, and isn't the mean's error. In 173 test designs the innermost atoms alone moved the mean by at most about 0.25 eV.", "bulk_HSE06_and_r2SCAN_edges_seconds_on_16_CPUs": 79, "crystals": ["SrHfO₃ is indexed in Pnma, with a = 5.781 Å, b = 8.139 Å, c = 5.754 Å, as DFT relaxed it. It started from the Materials Project's entry mp-3378, which PET-MAD relaxed first."], "structure_relaxed_by_PET_MAD": {"cell_angstrom": [[0.0, 8.139, 0.0], [-11.562, 0.0, 0.0], [0.0, 0.0, 29.348]], "elements": ["O", "O", "O", "O", "O", "O", "Sr", "Sr", "Hf", "Hf", "Hf", "Hf", "Sr", "Sr", "O", "O", "O", "O", "O", "O", "O", "O", "O", "O", "O", "O", "Sr", "Sr", "Hf", "Hf", "Hf", "Hf", "Sr", "Sr", "O", "O", "O", "O", "O", "O", "O", "O", "O", "O", "O", "O", "Sr", "Sr", "Hf", "Hf", "Hf", "Hf", "Sr", "Sr", "O", "O", "O", "O", "O", "O", "O", "O", "O", "O", "O", "O", "Sr", "Sr", "Hf", "Hf", "Hf", "Hf", "Sr", "Sr", "O", "O", "O", "O", "O", "O", "Co", "Co", "Co", "Co", "Co", "Co", "Co", "Co", "Co", "Co", "Co", "Co", "Co", "Co", "Co", "Co", "Co", "Co", "Co", "Co", "Co", "Co", "Co", "Co", "Co", "Co", "Co", "Co", "Co", "Co", "Co", "Co", "Co", "Co", "Co", "Co", "Co", "Co", "Co", "Co", "Co", "Co", "Co", "Co", "Co", "Co", "Co", "Co", "Co", "Co", "Co", "Co", "Co", "Co", "Co", "Co", "Co", "Co", "Co", "Co", "Co", "Co", "Co", "Co", "Co", "Co", "Co", "Co", "Co", "Co", "Co", "Co", "Co", "Co", "Co", "Co", "Co", "Co", "Co", "Co"], "positions_angstrom": [[-1.899, 8.093, 5.5], [-7.68, 8.093, 5.5], [-1.899, 4.115, 5.5], [-7.68, 4.115, 5.5], [-11.361, 2.034, 6.038], [-5.58, 2.034, 6.038], [-3.05, 6.104, 6.349], [-8.831, 6.104, 6.349], [-6.023, 0.048, 6.476], [-0.242, 0.048, 6.476], [-6.023, 4.021, 6.476], [-0.242, 4.021, 6.476], [-3.032, 2.035, 6.189], [-8.813, 2.035, 6.189], [-5.636, 6.104, 6.472], [-11.417, 6.104, 6.472], [-4.126, 3.899, 7.608], [-9.907, 3.899, 7.608], [-4.126, 0.17, 7.608], [-9.907, 0.17, 7.608], [-1.138, 0.25, 8.194], [-6.919, 0.25, 8.194], [-1.138, 3.819, 8.194], [-6.919, 3.819, 8.194], [-2.735, 6.104, 8.876], [-8.516, 6.104, 8.876], [-5.62, 2.034, 9.342], [-11.401, 2.034, 9.342], [-2.946, 8.123, 9.261], [-8.727, 8.123, 9.261], [-2.946, 4.086, 9.261], [-8.727, 4.086, 9.261], [-0.151, 6.104, 9.324], [-5.932, 6.104, 9.324], [-2.991, 2.035, 9.632], [-8.772, 2.035, 9.632], [-4.524, 4.371, 10.546], [-10.305, 4.371, 10.546], [-4.524, 7.838, 10.546], [-10.305, 7.838, 10.546], [-1.652, 7.904, 10.952], [-7.417, 7.849, 10.957], [-1.653, 4.303, 10.952], [-7.418, 4.355, 10.958], [-0.052, 2.035, 11.911], [-5.875, 2.034, 11.888], [-2.978, 6.103, 12.14], [-8.812, 6.104, 12.23], [-5.819, 8.115, 12.18], [-0.003, 8.119, 12.195], [-5.818, 4.093, 12.18], [-0.004, 4.09, 12.195], [-2.754, 2.035, 12.141], [-8.584, 2.037, 12.258], [-5.559, 6.104, 12.524], [-11.557, 6.105, 12.524], [-4.125, 3.738, 13.464], [-9.842, 3.936, 13.344], [-4.126, 0.325, 13.469], [-9.841, 0.133, 13.342], [-1.311, 0.179, 13.851], [-6.985, 0.092, 13.875], [-1.314, 3.89, 13.849], [-6.986, 3.977, 13.874], [-2.887, 6.105, 14.738], [-8.541, 6.105, 14.782], [-5.78, 2.035, 14.949], [0.012, 2.037, 15.03], [-2.972, -0.007, 15.077], [-8.734, 0.0, 15.136], [-2.976, 4.073, 15.075], [-8.733, 4.067, 15.136], [-0.17, 6.105, 15.044], [-5.912, 6.108, 14.979], [-2.759, 2.033, 15.458], [-8.6, 2.035, 14.981], [-4.772, 4.136, 16.158], [-10.614, 4.132, 15.83], [-4.755, 8.098, 16.176], [-10.616, 8.082, 15.828], [-3.731, 12.221, 17.763], [-3.725, 8.128, 17.788], [-4.876, 6.105, 17.997], [-6.043, 12.196, 17.559], [-4.85, 10.18, 17.998], [-6.041, 8.126, 17.564], [-7.197, 6.092, 17.903], [-8.308, 12.215, 17.925], [-7.178, 10.159, 17.901], [-8.311, 8.147, 17.923], [-9.482, 6.096, 17.924], [-10.636, 12.21, 17.656], [-9.495, 10.163, 17.913], [-10.644, 8.13, 17.654], [-11.814, 6.106, 18.009], [-12.949, 12.222, 17.836], [-11.837, 10.175, 18.003], [-12.97, 8.144, 17.872], [-2.53, 6.091, 17.887], [-2.521, 10.182, 17.372], [-3.693, 5.38, 19.849], [-3.687, 9.458, 19.838], [-4.865, 7.434, 19.86], [-6.027, 5.386, 19.833], [-4.858, 11.499, 19.867], [-6.025, 9.456, 19.83], [-7.152, 7.438, 19.803], [-8.332, 5.408, 19.869], [-7.149, 11.506, 19.801], [-8.331, 9.48, 19.868], [-9.493, 7.438, 19.826], [-10.635, 5.392, 19.85], [-9.493, 11.505, 19.823], [-10.635, 9.464, 19.838], [-11.797, 7.455, 19.846], [-12.97, 5.392, 19.865], [-11.803, 11.518, 19.848], [-12.971, 9.473, 19.858], [-2.554, 7.436, 19.79], [-2.556, 11.472, 19.691], [-3.706, 12.19, 21.845], [-3.706, 8.12, 21.845], [-4.862, 6.085, 21.845], [-6.019, 12.19, 21.845], [-4.862, 10.155, 21.845], [-6.019, 8.12, 21.845], [-7.175, 6.085, 21.845], [-8.331, 12.19, 21.845], [-7.175, 10.155, 21.845], [-8.331, 8.12, 21.845], [-9.487, 6.085, 21.845], [-10.643, 12.19, 21.845], [-9.487, 10.155, 21.845], [-10.643, 8.12, 21.845], [-11.8, 6.085, 21.845], [-12.956, 12.19, 21.845], [-11.8, 10.155, 21.845], [-12.956, 8.12, 21.845], [-2.55, 6.085, 21.845], [-2.55, 10.155, 21.845], [-3.706, 5.407, 23.848], [-3.706, 9.477, 23.848], [-4.862, 7.442, 23.848], [-6.019, 5.407, 23.848], [-4.862, 11.512, 23.848], [-6.019, 9.477, 23.848], [-7.175, 7.442, 23.848], [-8.331, 5.407, 23.848], [-7.175, 11.512, 23.848], [-8.331, 9.477, 23.848], [-9.487, 7.442, 23.848], [-10.643, 5.407, 23.848], [-9.487, 11.512, 23.848], [-10.643, 9.477, 23.848], [-11.8, 7.442, 23.848], [-12.956, 5.407, 23.848], [-11.8, 11.512, 23.848], [-12.956, 9.477, 23.848], [-2.55, 7.442, 23.848], [-2.55, 11.512, 23.848]]}, "structure_relaxed_by_DFT": {"cell_angstrom": [[0.0, 8.139, 0.0], [-11.562, 0.0, 0.0], [0.0, 0.0, 29.348]], "elements": ["O", "O", "O", "O", "O", "O", "Sr", "Sr", "Hf", "Hf", "Hf", "Hf", "Sr", "Sr", "O", "O", "O", "O", "O", "O", "O", "O", "O", "O", "O", "O", "Sr", "Sr", "Hf", "Hf", "Hf", "Hf", "Sr", "Sr", "O", "O", "O", "O", "O", "O", "O", "O", "O", "O", "O", "O", "Sr", "Sr", "Hf", "Hf", "Hf", "Hf", "Sr", "Sr", "O", "O", "O", "O", "O", "O", "O", "O", "O", "O", "O", "O", "Sr", "Sr", "Hf", "Hf", "Hf", "Hf", "Sr", "Sr", "O", "O", "O", "O", "O", "O", "Co", "Co", "Co", "Co", "Co", "Co", "Co", "Co", "Co", "Co", "Co", "Co", "Co", "Co", "Co", "Co", "Co", "Co", "Co", "Co", "Co", "Co", "Co", "Co", "Co", "Co", "Co", "Co", "Co", "Co", "Co", "Co", "Co", "Co", "Co", "Co", "Co", "Co", "Co", "Co", "Co", "Co", "Co", "Co", "Co", "Co", "Co", "Co", "Co", "Co", "Co", "Co", "Co", "Co", "Co", "Co", "Co", "Co", "Co", "Co", "Co", "Co", "Co", "Co", "Co", "Co", "Co", "Co", "Co", "Co", "Co", "Co", "Co", "Co", "Co", "Co", "Co", "Co", "Co", "Co"], "positions_angstrom": [[-1.899, 8.093, 5.5], [-7.68, 8.093, 5.5], [-1.899, 4.115, 5.5], [-7.68, 4.115, 5.5], [-11.361, 2.034, 6.038], [-5.58, 2.034, 6.038], [-3.05, 6.104, 6.349], [-8.831, 6.104, 6.349], [-6.023, 0.048, 6.476], [-0.242, 0.048, 6.476], [-6.023, 4.021, 6.476], [-0.242, 4.021, 6.476], [-3.032, 2.035, 6.189], [-8.813, 2.035, 6.189], [-5.636, 6.104, 6.472], [-11.417, 6.104, 6.472], [-4.126, 3.899, 7.608], [-9.907, 3.899, 7.608], [-4.126, 0.17, 7.608], [-9.907, 0.17, 7.608], [-1.138, 0.25, 8.194], [-6.919, 0.25, 8.194], [-1.138, 3.819, 8.194], [-6.919, 3.819, 8.194], [-2.735, 6.104, 8.876], [-8.516, 6.104, 8.876], [-5.62, 2.034, 9.342], [-11.401, 2.034, 9.342], [-2.946, 8.123, 9.261], [-8.727, 8.123, 9.261], [-2.946, 4.086, 9.261], [-8.727, 4.086, 9.261], [-0.151, 6.104, 9.324], [-5.932, 6.104, 9.324], [-2.991, 2.035, 9.632], [-8.772, 2.035, 9.632], [-4.524, 4.371, 10.546], [-10.305, 4.371, 10.546], [-4.524, 7.838, 10.546], [-10.305, 7.838, 10.546], [-1.652, 7.889, 10.939], [-7.425, 7.849, 10.943], [-1.652, 4.319, 10.938], [-7.425, 4.358, 10.943], [-0.065, 2.034, 11.888], [-5.89, 2.034, 11.865], [-3.008, 6.103, 12.134], [-8.835, 6.103, 12.18], [-5.826, 8.115, 12.177], [-0.022, 8.118, 12.185], [-5.825, 4.093, 12.178], [-0.022, 4.09, 12.186], [-2.748, 2.035, 12.146], [-8.568, 2.035, 12.21], [-5.583, 6.104, 12.53], [-11.525, 6.104, 12.52], [-4.114, 3.748, 13.406], [-9.824, 3.91, 13.293], [-4.115, 0.32, 13.406], [-9.822, 0.156, 13.29], [-1.286, 0.172, 13.843], [-6.983, 0.106, 13.868], [-1.288, 3.896, 13.84], [-6.983, 3.964, 13.868], [-2.866, 6.104, 14.73], [-8.561, 6.104, 14.76], [-5.8, 2.034, 14.988], [-0.011, 2.038, 15.025], [-3.014, -0.004, 15.025], [-8.778, 0.005, 15.037], [-3.011, 4.071, 15.028], [-8.776, 4.064, 15.04], [-0.202, 6.108, 15.033], [-5.942, 6.106, 15.008], [-2.76, 2.032, 15.382], [-8.603, 2.034, 15.014], [-4.752, 4.135, 16.104], [-10.623, 4.146, 15.801], [-4.747, 8.072, 16.109], [-10.624, 8.079, 15.8], [-3.699, 12.229, 17.88], [-3.699, 8.112, 17.891], [-4.86, 6.086, 18.167], [-6.028, 12.19, 17.649], [-4.779, 10.168, 18.177], [-6.024, 8.145, 17.662], [-7.166, 6.104, 18.05], [-8.291, 12.212, 18.06], [-7.135, 10.176, 18.051], [-8.291, 8.141, 18.051], [-9.464, 6.103, 18.092], [-10.626, 12.203, 17.652], [-9.471, 10.172, 18.079], [-10.638, 8.135, 17.652], [-11.781, 6.103, 18.17], [-12.961, 12.192, 17.974], [-11.826, 10.186, 18.169], [-12.957, 8.156, 18.058], [-2.506, 6.099, 17.99], [-2.485, 10.165, 17.363], [-3.677, 5.388, 20.068], [-3.647, 9.462, 20.044], [-4.849, 7.459, 20.01], [-6.014, 5.383, 20.044], [-4.851, 11.529, 20.032], [-6.0, 9.453, 20.048], [-7.15, 7.445, 20.034], [-8.315, 5.409, 20.106], [-7.151, 11.51, 20.042], [-8.314, 9.482, 20.096], [-9.484, 7.449, 20.03], [-10.617, 5.378, 20.062], [-9.485, 11.514, 20.027], [-10.624, 9.446, 20.059], [-11.77, 7.452, 20.067], [-12.947, 5.391, 20.093], [-11.768, 11.532, 20.071], [-12.949, 9.48, 20.091], [-2.541, 7.427, 20.045], [-2.54, 11.473, 19.909], [-3.691, 12.199, 22.164], [-3.691, 8.129, 22.164], [-4.848, 6.094, 22.164], [-6.004, 12.199, 22.164], [-4.848, 10.164, 22.164], [-6.004, 8.129, 22.164], [-7.16, 6.094, 22.164], [-8.316, 12.199, 22.164], [-7.16, 10.164, 22.164], [-8.316, 8.129, 22.164], [-9.472, 6.094, 22.164], [-10.628, 12.199, 22.164], [-9.472, 10.164, 22.164], [-10.628, 8.129, 22.164], [-11.785, 6.094, 22.164], [-12.941, 12.199, 22.164], [-11.785, 10.164, 22.164], [-12.941, 8.129, 22.164], [-2.535, 6.094, 22.164], [-2.535, 10.164, 22.164], [-3.691, 5.416, 24.167], [-3.691, 9.486, 24.167], [-4.847, 7.451, 24.167], [-6.004, 5.416, 24.167], [-4.847, 11.52, 24.167], [-6.004, 9.486, 24.167], [-7.16, 7.451, 24.167], [-8.316, 5.416, 24.167], [-7.16, 11.52, 24.167], [-8.316, 9.486, 24.167], [-9.472, 7.451, 24.167], [-10.628, 5.416, 24.167], [-9.472, 11.52, 24.167], [-10.628, 9.486, 24.167], [-11.785, 7.451, 24.167], [-12.941, 5.416, 24.167], [-11.785, 11.52, 24.167], [-12.941, 9.486, 24.167], [-2.535, 7.451, 24.167], [-2.535, 11.52, 24.167]]}, "run_times": ["search of a film's placings with PET-MAD (160 atoms): 332 s on 16 vCPUs (AMD EPYC).", "r²SCAN+rVV10 relaxation of a slab (160 atoms): 657 s on 60 vCPUs (AMD EPYC).", "r²SCAN+rVV10 relaxation of a slab, 4 runs (80 atoms): 83 to 2,767 s each on 16 vCPUs (AMD EPYC).", "r²SCAN+rVV10 levels of a slab (160 atoms): 238 s on 60 vCPUs (Intel Xeon)."]}